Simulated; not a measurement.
{"formula": "ZrTi2In", "space_group": "P4/mmm", "property": "relaxed structure and formation energy", "method": {"name": "r²SCAN", "program": "dft", "known_error": "On alloys and other crystals with few anions or none in our tests, it missed measured formation enthalpies by 0.05 eV per atom and volumes by 1.5% on average. Its competing phases and elements may have used any of our builds. Put on one zero, their energies agreed within 0.13 meV per atom in nine of ten, but about one magnetic run in fifty ended in another state."}, "notes": ["A learned potential took the relaxation's first steps, and DFT finished it. No distortion of lower symmetry was looked for, except any that an order of spins or orbitals brings, so the crystal may be unstable against one.", "The hull is built from a list of measured and predicted phases of these elements, in the same method. Most of those were relaxed by a learned potential and then loosely by DFT, which in a few left the potential's cell as it was.", "In our tests the cohesive energies of 22 transition metals missed by 0.4 eV per atom on average, and a compound carries its elements' errors in proportion.", "The states at the Fermi level are averaged over about 0.1 eV.", "The formation energy is relative to ω-Zr (lower in r²SCAN than its usual form), ω-Ti (lower in r²SCAN than its usual form) and tetragonal In.", "Our list of phases has no other structure of this formula, so none was compared.", "r²SCAN can give a metal moments that are too large, or that the real one lacks, and can choose the wrong order."], "structure": {"cell": {"a": 4.312, "c": 4.264}, "sites": [["Zr", "1a", 0, 0, 0], ["Ti", "2e", 0, 0.5, 0.5], ["In", "1c", 0.5, 0.5, 0]], "relaxed_in": "r²SCAN", "before_relaxation": {"source": "a calculated one from the Alexandria database", "space_group": "P4/mmm", "cell": {"a": 4.297, "c": 4.225}, "sites": [["Zr", "1a", 0, 0, 0], ["Ti", "2e", 0, 0.5, 0.5], ["In", "1c", 0.5, 0.5, 0]]}}, "values": {"formation_energy_eV_per_atom": -0.217, "energy_above_hull_meV_per_atom": 14, "cohesive_energy_eV_per_atom": 4.58, "band_gap_eV": 0.0, "states_at_fermi_level_per_eV_per_atom": 0.7, "unenhanced_sommerfeld_coefficient_mJ_per_K2_per_mol_of_atoms": 1.66, "density_g_per_cm3": 6.32, "volume_Å3_per_atom": 19.82, "magnetic_order": "antiferromagnetic", "kind_of_order_is_decided_in_this_method": true, "net_moment_μB_per_formula_unit": 0.0, "dimensions_of_bonding": 3, "is_polar": false, "nearest_neighbours_Å": {"Ti–In": 3.03, "Zr–Ti": 3.03}, "neighbours": {"Zr": "8 Ti at 3.03 Å and 4 In at 3.05 Å [cuboctahedron]", "Ti": "4 Zr at 3.03 Å, 4 In at 3.03 Å and 4 Ti at 3.05 Å [cuboctahedron]", "In": "8 Ti at 3.03 Å and 4 Zr at 3.05 Å [cuboctahedron]"}, "lowest_mixture_of_other_formulas": [{"formula": "Ti3In", "space_group": "I4/mmm", "share_of_atoms": 0.667, "formation_energy_eV_per_atom": -0.197, "structure_is_from": "the Materials Project"}, {"formula": "Zr3In", "space_group": "Pm-3m", "share_of_atoms": 0.333, "formation_energy_eV_per_atom": -0.298, "structure_is_from": "the Materials Project"}], "energy_above_that_mixture_meV_per_atom": 14}, "run_times": {"relaxation_and_ground_state": ["The learned potential PET-MAD, first guess at the structure, which DFT may not use (4 atoms): 14 s on 4 vCPUs (AMD EPYC).", "r²SCAN single point, 11 runs: from 7 s (4 atoms, 108 k-points, spin-polarised) to 28 s (8 atoms, 512 k-points, spin-polarised) on 4 vCPUs (AMD EPYC), summing to 2.3 min.", "r²SCAN relaxation, 4 runs (4 atoms, 432 k-points, spin-polarised): from 16 s (4 steps) to 20 s (5 steps) on 4 vCPUs (AMD EPYC), summing to 70 s.", "r²SCAN relaxation, 2 runs: 10 s (4 atoms, 2,662 k-points, 4 steps) and 13 s (8 atoms, 216 k-points, spin-polarised, 5 steps) on 16 vCPUs (AMD EPYC).", "r²SCAN single point with band energies (8 atoms, 512 k-points, bands at 148 k-points, spin-polarised): 16 s on 16 vCPUs (AMD EPYC).", "Together these used 25 vCPU-minutes."]}}